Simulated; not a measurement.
{"formula": "FrZnAmSe3", "space_group": "Cmcm", "property": "relaxed structure and formation energy", "method": {"name": "r²SCAN+rVV10", "program": "dft", "known_error": "On compounds of Pa to Cm in our tests, with or without rVV10, it missed over 50 measured formation enthalpies by 0.07 to 0.08 eV per atom and 147 volumes by 2.2% on average."}, "notes": ["DFT took every step of the relaxation. No distortion of lower symmetry was looked for, except any that an order of spins or orbitals brings, so the crystal may be unstable against one.", "The values with spin–orbit coupling rest on a further run, with no atom moved and the spins started along c. All the others leave it out. With Pa to Cm we haven't tested the coupling's effect on the formation energy against measurement, and it can differ much between functionals and between programs.", "The hull is built from a list of measured and predicted phases of these elements, in the same method. Most of those were relaxed by a learned potential and then loosely by DFT, which in a few left the potential's cell as it was.", "The density takes Am's mass number as 243.", "The states at the Fermi level are averaged over about 0.1 eV.", "A label such as Se1 counts that element's sites, in the structure's order.", "Our list of phases has no other structure of this formula, so none was compared.", "Nearly all the compounds of Am and Fr from which the hull is built are copies of like elements' compounds, so a missing competing phase is likelier than usual.", "A partly filled 5f shell has several states in r²SCAN, and a calculation can end in one that is up to 0.1 eV per atom above the lowest, with another gap and another ranking of the magnetic orders. In our tests, r²SCAN's volumes for metals with moments on americium ran from 4 to 15% too large. In our tests against measurement, r²SCAN bound trivalent americium too weakly, by about 0.8 eV for each Am atom, and tetravalent by 0.4. So it can make americium divalent where it really isn't.", "The moments on americium are the spins alone, without the orbital moment. In trivalent americium, the usual kind, the orbital moment cancels the spin, so americium may really have no moment.", "Francium and americium have no stable isotopes, so this crystal is radioactive.", "DFT can miss strong correlation in the 5f bands of americium, so the real states at the Fermi level may be quite different.", "r²SCAN+rVV10 can give a metal moments that are too large, or that the real one lacks, and can choose the wrong order."], "caution": "Some of these results are doubtful; see the notes after them.", "values": {"formation_energy_eV_per_atom": -1.453, "energy_above_hull_meV_per_atom": 0, "band_gap_eV": 0.0, "states_at_fermi_level_per_eV_per_atom": 0.38, "unenhanced_sommerfeld_coefficient_mJ_per_K2_per_mol_of_atoms": 0.91, "density_g_per_cm3": 6.77, "volume_Å3_per_atom": 31.42, "magnetic_order": "ferromagnetic", "kind_of_order_is_decided_in_this_method": false, "net_moment_μB_per_formula_unit": 6.0, "formation_energy_with_spin_orbit_eV_per_atom": -1.47, "band_gap_with_spin_orbit_eV": 0.0, "states_at_fermi_level_with_spin_orbit_per_eV_per_atom": 0.47, "dimensions_of_bonding": 3, "is_polar": false, "nearest_neighbours_Å": {"Zn–Se": 2.43, "Am–Se": 2.91, "Fr–Se": 3.66}, "neighbours": {"Fr": "8 Se (2 at 3.66, 4 at 3.75 and 2 at 4.01 Å)", "Zn": "4 Se (2 at 2.43 and 2 at 2.56 Å) [ZnSe₄ tetrahedron, angles 107 to 119°]", "Am": "6 Se (4 at 2.91 and 2 at 2.92 Å) [AmSe₆ octahedron]", "Se1": "2 Zn at 2.56 Å (111° apart), 2 Am at 2.92 Å and 2 Fr at 3.66 Å", "Se2": "1 Zn at 2.43 Å, 2 Am at 2.91 Å and 3 Fr (2 at 3.75 and 1 at 4.01 Å)"}, "shortest_distances_of_other_pairs_Å": {"Zn–Am": 3.56}, "lowest_mixture_of_other_formulas": [{"formula": "Fr2Zn3Se4", "space_group": "Ibam", "share_of_atoms": 0.5, "formation_energy_eV_per_atom": -1.077, "structure_is_by_analogy": true}, {"formula": "Am3Se4", "space_group": "I-43d", "share_of_atoms": 0.311, "formation_energy_eV_per_atom": -2.002, "structure_is_by_analogy": true}, {"formula": "FrAmSe2", "space_group": "P6_3/mmc", "share_of_atoms": 0.133, "formation_energy_eV_per_atom": -1.727, "structure_is_by_analogy": true}, {"formula": "Fr2Se3", "space_group": "Cmc2_1", "share_of_atoms": 0.056, "formation_energy_eV_per_atom": -0.955, "structure_is_by_analogy": true}], "energy_above_that_mixture_meV_per_atom": -8}, "structure": {"cell": {"a": 4.216, "b": 15.952, "c": 11.212}, "sites": [["Fr", "4c", 0, 0.2606, 0.25], ["Zn", "4c", 0, 0.5396, 0.25], ["Am", "4a", 0, 0, 0], ["Se", "4c", 0, 0.9484, 0.25], ["Se", "8f", 0, 0.3824, 0.5633]], "relaxed_in": "r²SCAN+rVV10", "before_relaxation": {"source": "a guess, made by putting other elements into another crystal's structure, with its cell estimated from like compounds, by learned potentials and a fit to DFT's volumes", "space_group": "Cmcm", "cell": {"a": 4.281, "b": 16.1, "c": 11.391}, "sites": [["Fr", "4c", 0, 0.2574, 0.25], ["Zn", "4c", 0, 0.5357, 0.25], ["Am", "4a", 0, 0, 0], ["Se", "4c", 0, 0.9428, 0.25], ["Se", "8f", 0, 0.3829, 0.5671]]}}, "notes_on_the_results": {"notes": ["Through its 4 Se, Zn shares edges with 4 Am, and corners with 2 Zn (Zn–Se–Zn 111°). Through its 6 Se, Am shares edges with 4 Zn and 2 Am, and corners with 2 Am (Am–Se–Am 147°). That count leaves out Fr.", "The formation energy is relative to bcc Fr (a calculated form, as the solid has never been made), hcp Zn, double hcp Am (antiferromagnetic in r²SCAN+rVV10, unlike the real metal) and trigonal Se.", "The relaxed crystal is itself among the listed phases, one built by analogy with a form of CsSmZnSe₃.", "The magnetic order is undecided, since the lowest states are too close to rank with confidence."]}, "run_times": {"relaxation_and_ground_state": ["r²SCAN+rVV10 single point (12 atoms, 24 k-points, spin-polarised): 2.5 min on 4 vCPUs (Intel Xeon).", "r²SCAN+rVV10 single point, 15 runs (spin-polarised): from 18 s (12 atoms, 144 k-points, light settings) to 4.0 min (24 atoms, 144 k-points) on 16 vCPUs, summing to 22 min.", "r²SCAN+rVV10 relaxation (12 atoms, 120 k-points, spin-polarised, 7 steps): 2.2 min on 16 vCPUs (AMD EPYC).", "r²SCAN+rVV10 single point with band energies, 2 runs (12 atoms, 288 k-points, spin-polarised): 95 s (bands at 4 k-points) and 2.5 min (bands at 150 k-points) on 16 vCPUs (Intel Xeon).", "r²SCAN+rVV10 single point with density of states (12 atoms, 81 k-points, 648-point k-mesh for the density of states, spin-polarised): 92 s on 16 vCPUs (Intel Xeon).", "r²SCAN+rVV10+SOC single point with density of states (12 atoms, 81 k-points, 648-point k-mesh for the density of states): 12 min on 16 vCPUs (Intel Xeon).", "Together these used 11 vCPU-hours."]}}